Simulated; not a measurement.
{"formula": "Ca3Bi2Te6", "space_group": "R-3m", "property": "one free layer's structure and bands, and the energy to peel it off the crystal", "method": {"name": "r²SCAN+rVV10, with HSE06 for the gap that is marked so", "program": "dft", "known_error": "In our tests its exfoliation energies lay within the wide scatter of measurements for three crystals and 35% under the one measurement for a fourth, the gaps of 11 monolayers were on average a fifth narrower than tunnelling spectra give on a substrate (which itself narrows them), and the ionisation energies of three dichalcogenides were within 0.15 eV of the usual values on a substrate, so that with the narrow gaps their affinities came out 0.4 to 0.6 eV too large, while wide-gap BN's ionisation energy was 1.5 eV too small. Those tests were all without HSE06."}, "notes": ["The layer's other figures leave out spin–orbit coupling.", "The shortest contact between the crystal's layers is Te–Te.", "The layer was relaxed with about 14 Å of vacuum between its images, keeping its symmetry, and wasn't tested for distortions or unstable vibrations. Its cell is converged to about 0.3% by its stress, with any steps made between relaxations in fixed cells.", "The space group and the ground state are the bulk crystal's, as are the sizes of the errors in the later notes, though their warnings about the method hold for the layer too.", "The remaining notes are on the crystal's structure and ground state.", "The ground state's two gaps alone don't show whether spin–orbit coupling has inverted the bands.", "Without spin–orbit coupling, the gap in r²SCAN+rVV10 of a compound of Pb, Bi or Po can be far wider than the real one, as it is in PbTe and Bi₂Te₃.", "With spin–orbit coupling a gap in r²SCAN+rVV10 is usually too narrow, unless the bands are inverted, so it needn't be nearer the real one than the gap without."], "caution": "Some of these results are doubtful; see the notes after them.", "values": {"exfoliation_energy_meV_per_Å2": 18.2, "exfoliation_energy_meV_per_atom": 28, "layer_band_gap_eV": 1.72, "layer_gap_is_direct": null, "layer_least_direct_gap_eV": 1.75, "layer_least_direct_gap_at": "Γ", "layer_band_gap_hse06_eV": 1.93, "layer_band_gap_with_spin_orbit_eV": 0.6, "layer_ionisation_energy_eV": 5.79, "layer_electron_affinity_eV": 4.07, "layer_magnetic_order": "none", "layer_thickness_between_outermost_nuclei_Å": 18.54, "layer_strain_when_freed_percent": -0.2, "layer_spacing_in_the_crystal_Å": 21.52, "shortest_contact_between_layers_Å": 3.95}, "structure": {"free_layer": {"layer_group_in_its_standard_setting": "p-3m1", "cell": {"a": 4.436, "b": 4.436, "gamma": 120.0}, "columns": ["element", "x", "y", "height_Å"], "atoms": [["Ca", 0.3333, 0.6667, -3.693], ["Ca", 0.0, 0.0, 0.0], ["Ca", 0.6667, 0.3333, 3.693], ["Bi", 0.6667, 0.3333, -7.604], ["Bi", 0.3333, 0.6667, 7.604], ["Te", 0.3333, 0.6667, -9.271], ["Te", 0.0, 0.0, -5.54], ["Te", 0.6667, 0.3333, -1.848], ["Te", 0.3333, 0.6667, 1.848], ["Te", 0.0, 0.0, 5.54], ["Te", 0.6667, 0.3333, 9.271]], "relaxed_in": "r²SCAN+rVV10"}, "bulk_crystal": {"cell": {"a": 4.446, "c": 64.549}, "sites": [["Ca", "3a", 0, 0, 0], ["Ca", "6c", 0, 0, 0.2762], ["Bi", "6c", 0, 0, 0.4509], ["Te", "6c", 0, 0, 0.0858], ["Te", "6c", 0, 0, 0.1899], ["Te", "6c", 0, 0, 0.3619]], "relaxed_in": "r²SCAN+rVV10", "starting_structure": "a calculated one, made by putting other elements into a structure from the Materials Project or the Crystallography Open Database and relaxing it with the learned potential PET-OMat"}}, "ground_state": {"method": "r²SCAN+rVV10", "program": "dft", "energy_above_hull_meV_per_atom": 15, "magnetic_order": "none"}, "notes_on_the_results": {"notes": ["The layer's gap comes out indirect, with its valence top at a point 0.3 of the way from Γ to K and its conduction bottom at Γ, but by under 0.1 eV, too little for the method to settle.", "In HSE06, by the DFT code, at the same positions and without spin–orbit coupling, the layer's gap is 1.93 eV, direct or nearly so. The crystal's gap in HSE06 is 1.35 eV.", "In the DFT code's r²SCAN+rVV10, the layer's gap is 0.60 eV with spin–orbit coupling and 1.72 eV without."]}, "run_times": {"this_property": ["r²SCAN+rVV10 single point, 8 runs (11 atoms): from 6 s (25 k-points, cell with vacuum) to 32 s (50 k-points) on 4 vCPUs, summing to 2.0 min.", "r²SCAN+rVV10 relaxation in a fixed cell, 2 runs (11 atoms, 25 k-points, cell with vacuum): 11 s (4 steps) and 16 s (5 steps) on 4 vCPUs (Intel Xeon).", "r²SCAN+rVV10 relaxation in a fixed cell (11 atoms, 25 k-points, cell with vacuum, 6 steps): 3 s on one H100 GPU.", "r²SCAN+rVV10 single point with band energies, 4 runs (11 atoms, 25 k-points, cell with vacuum): from 12 s to 50 s (both of those: bands at 14 k-points) on 4 vCPUs, summing to 1.7 min.", "HSE06 single point with band energies, 2 runs (11 atoms): 27 s (25 k-points, bands at 4 k-points, cell with vacuum) and 56 s (49 k-points, bands at 2 k-points) on 16 vCPUs (AMD EPYC).", "r²SCAN+rVV10+SOC single point with band energies, 2 runs (11 atoms, 25 k-points, cell with vacuum): 11 s (with a search for the band edges over many further k-points) and 12 s (bands at 10 k-points) on 16 vCPUs (AMD EPYC).", "Together these used 45 vCPU-minutes and 3 s of an H100."]}}